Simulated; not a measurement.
{"formula": "TmCd", "space_group": "Pm-3m", "property": "sound speeds, the Debye temperature, and rough estimates of the thermal conductivity", "method": {"name": "Christoffel's equation for sound, starting from the crystal as relaxed in vdW-DF2", "program": "VASP 6.6.1", "run_in": "vdW-DF2", "by_quantity": ["Debye temperature, longitudinal speed of sound, transverse speed of sound: vdW-DF2, from the elastic constants"], "in_general": "The elastic constants, from strained cells in the ground state's own method, give the speeds and the Debye temperature. Cahill's model gives the conductivity of a glass, and Slack's formula a rough one for the crystal, with no scattering calculated and the anharmonicity guessed from Poisson's ratio. In our test on 51 measured crystals, with r²SCAN's elastic constants, Slack's was typically off by a factor of 2.6, either way. The ground state's own program gives the stresses. Our own scripts fit the elastic constants to them, and apply the published formulas.", "caveats": ["Our PAW files hold the 4f electrons of Tm in the core, as those of a trivalent ion, so its 4f moments and levels are left out unless a method treats that shell by name."]}, "values": {"longitudinal_sound_speed_of_a_polycrystal_in_km/s": 3.07, "shear_sound_speed_of_a_polycrystal_in_km/s": 1.58, "Debye_mean_of_the_sound_speeds_in_km/s": 1.72, "highest_sound_speed_in_any_direction_in_km/s": 3.39, "lowest_sound_speed_in_any_direction_in_km/s": 1.1, "acoustic_impedance_of_a_polycrystal_in_MRayl": 26.6, "Debye_temperature_from_the_elastic_constants_in_K": 171, "least_lattice_thermal_conductivity_at_300_K_by_Cahill's_model_in_W/(m_K)": 0.38, "lattice_thermal_conductivity_at_300_K_by_Slack's_formula_in_W/(m_K)": null}, "structure": {"cell": {"a": 3.777}, "sites": [["Tm", "1a", 0, 0, 0], ["Cd", "1b", 0.5, 0.5, 0.5]], "relaxed_in": "vdW-DF2", "starting_structure": "a measured one from the Crystallography Open Database"}, "notes_on_the_results": {"notes": ["Sound, from the elastic constants by VASP's vdW-DF2: in a polycrystal 3.07 km/s lengthwise and 1.58 in shear, from a bulk modulus of 53.1 GPa, a shear modulus of 21.6 GPa and a density of 8.67 g/cm³. Its acoustic impedance is 26.6 MRayl.", "The three waves' speeds in km/s are 2.78, 2.01 and 2.01 along a. Over all directions they range from 1.10 to 3.39.", "Debye temperature: 171 K, from a mean speed of 1.72 km/s, which is over the single crystal's directions and weights the slowest waves most.", "Cahill's model gives 0.38 W/(m K) at 300 K for the conductivity that its lattice would have as a glass, which is roughly the least that it could have.", "In vdW-DF2 it is a metal, whose electrons carry and scatter heat, so Slack's estimate is left out."]}, "run_times": {"this_calculation": ["The learned potential PET-OMat, finite-difference Hessian to precondition DFT's relaxation, 2 runs (2 atoms): 1 s each on 4 vCPUs (Intel Xeon).", "VASP, vdW-DF2 relaxation in a fixed cell for the elastic constants, 2 runs (2 atoms, 22×22×22 k-mesh, 1 step): 2.1 to 2.4 min each on 16 vCPUs.", "Together these used 72 vCPU-minutes."]}}